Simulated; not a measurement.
{"material": "amorphous SiO₂/largely crystalline HfO₂ with an oxide layer of 50% Gd and 50% Ge", "family": "dipole layers between amorphous silica and largely crystalline hafnia", "design": {"dopant": "Ge", "codopant": "Gd", "share": 50}, "added_cations_1e14_per_cm2": {"Gd": 3.63, "Ge": 3.63}, "method": "Learned potentials made this structure. NEP89 quenched the two films, and PET-MAD relaxed them, and then, with every mass set to 25 u, melted the middle of the stack at 5000 K, held it at 3200 K for 4.5 ps, cooled it to 1400 K in 9 ps and then to 100 K, and relaxed it. r²SCAN in VASP at 420 eV (PAW, Γ point, dipole correction) then relaxed it for up to 12 steps, towards 0.12 eV/Å. Atoms tagged 0 stayed where the potentials put them, and those tagged 2 moved as one body. A threshold shift is the vacuum step of a blank, which is the same stack with a layer of HfO₂, less this stack's. The learned potential is poor for open 4f shells, so it melted Y in place of Gd, and only the DFT relaxation tells the two apart. There Gd is trivalent, with its 4f electrons held in the core, so their levels are left out of the gap. Our DFT code has no PAW file of Eu, Gd or Yb with 4f in the core, so VASP calculated these cells. The undoped ones are our DFT code's.", "check_against_measurements": "This method missed its check: for six elements, differences between mean shifts were 0.32 V off, where 0.25 was allowed and predicting no change gives 0.44. That supports a large change's direction, and not its size. The other quantities are unchecked. Measured with Gd alone, in other stacks: about −0.35 V from a cap of unknown dose, though +0.11 V without the gate's silicon overlayer (Caraveo-Frescas et al., Applied Physics Letters, 2012). No measured shift was compared for Ge.", "limits": "There is no silicon channel, gate metal or fixed charge, and the layer was put at the interface by hand. The potentials have no explicit long-range electrostatics. PET-MAD's energies favour large dipoles more than r²SCAN's do, so it probably exaggerates differences between layers. The slab's free faces can set its gap. The melt's height is fixed by an assumed volume for each oxide, which the added thickness mostly repeats.", "note": "This is one small glass. Its step scatters from glass to glass by 0.6 to 1.2 V, depending on the layer, so only the mean of many is a prediction. A state's shares are of its weight inside VASP's PAW spheres, and another division would give other shares.", "zero_of_the_shifts": "The blank only adds HfO₂ to HfO₂, which should shift nothing, yet its vacuum step lies 0.26 ± 0.05 V from that of the stack with no layer, for an unknown cause. So the zero of these shifts is unsure by about that much, and those from the blank were mostly more negative than the measured ones.", "threshold_shift_of_all_cells_V": {"mean": -0.28, "standard_error": 0.069, "cells": 125, "mean_from_the_stack_with_no_layer": -0.024}, "r2SCAN": {"vacuum_step_hafnia_less_silica_eV": -0.998, "slab_gap_eV": 3.654, "highest_filled_state_shares": {"Si": 0.0, "O": 0.92, "Hf": 0.04, "Gd": 0.03, "Ge": 0.01}, "lowest_empty_state_shares": {"Si": 0.07, "O": 0.54, "Hf": 0.01, "Gd": 0.02, "Ge": 0.36}, "threshold_shift_V": -1.404, "largest_force_left_eV_per_angstrom": 0.172, "dopants": {"Gd": {"effective_coordination_number": 5.52, "oxygen_bond_angstrom": 2.31, "share_of_its_oxygens_on_Si": 0.29, "share_of_its_oxygens_on_Hf": 0.65}, "Ge": {"effective_coordination_number": 3.9, "oxygen_bond_angstrom": 1.757, "share_of_its_oxygens_on_Si": 0.5, "share_of_its_oxygens_on_Hf": 0.44}}, "Si_O_Si_bridges": 42, "oxygens_on_one_Si": 12, "O_O_bonds": 0}, "structure_from_the_learned_potentials": {"cell_angstrom": [10.5, 10.5, 29.0], "elements": "Si O O O O O Si Si Si O O Si O O O O Si O Si O O Si Si O O O Si O O Si O O Si Si O Si O Si O O Si Si Si O O O O O Si O O O O O O O O O Si O O O Si O Si O Si O O O Si O Hf Hf Hf O O O O O O O O O O O O Hf Hf Hf O O Hf Hf Hf O Hf Hf O Hf Hf O O O O O Hf O O O Hf Hf O Hf O O O Hf O Hf O O O O O O O O Hf O O O O O O Hf Hf Hf O Hf O O O O Gd O O O Gd O Gd Gd Ge Ge Ge O O O O O O Ge O O O O", "tags": "1110001011101001010110000001010001111000110010010101001010110110100101012222112221122111111211222121212111221111211122122111122222122121222111221111111111111111111111", "positions_angstrom": [[0.331, 4.727, 12.8], [8.89, 5.379, 9.858], [4.795, 0.694, 10.129], [1.648, 9.165, 5.553], [3.771, 7.743, 5.175], [7.476, 1.032, 5.816], [1.869, 2.177, 12.629], [8.667, 5.42, 8.229], [8.288, 5.807, 11.3], [1.446, 0.683, 12.247], [5.376, 3.077, 11.496], [5.131, 8.196, 5.962], [0.253, 8.746, 12.134], [7.151, 5.95, 8.11], [3.136, 3.356, 7.119], [7.914, 7.399, 11.435], [9.757, 3.975, 6.207], [6.918, 5.066, 11.69], [4.71, 3.02, 7.091], [4.205, 9.962, 13.72], [2.002, 4.391, 9.225], [0.182, 9.459, 6.169], [2.316, 7.725, 5.872], [6.136, 0.165, 7.839], [9.752, 8.157, 5.832], [8.655, 4.036, 7.396], [6.038, 0.501, 6.279], [3.084, 7.587, 12.778], [9.465, 2.635, 5.402], [2.415, 4.416, 10.775], [4.958, 1.707, 6.153], [1.26, 6.576, 5.452], [10.224, 6.617, 6.017], [4.358, 8.449, 13.427], [2.808, 2.33, 13.92], [5.503, 2.209, 10.133], [9.709, 9.867, 20.038], [5.891, 5.716, 7.121], [1.317, 1.88, 8.42], [0.708, 3.971, 6.924], [6.205, 0.15, 9.432], [6.086, 4.04, 12.644], [0.189, 0.71, 8.579], [9.818, 6.382, 7.588], [5.317, 7.961, 11.962], [0.458, 9.828, 7.745], [9.933, 0.17, 5.453], [7.007, 1.515, 9.938], [9.016, 1.282, 6.17], [2.56, 2.917, 11.325], [6.062, 6.858, 5.947], [0.003, 0.241, 10.122], [9.345, 1.273, 7.79], [4.539, 5.926, 8.012], [3.535, 7.785, 9.815], [2.402, 7.455, 7.482], [9.393, 5.464, 12.462], [9.585, 5.311, 5.279], [0.172, 10.284, 11.716], [3.793, 5.305, 11.001], [4.741, 8.423, 7.533], [8.001, 0.9, 14.671], [8.318, 10.277, 13.567], [5.104, 2.772, 8.635], [6.836, 8.596, 11.495], [5.697, 9.625, 5.456], [1.774, 3.389, 7.989], [0.492, 3.111, 12.919], [5.662, 4.224, 6.521], [6.688, 9.223, 10.02], [3.788, 7.325, 8.289], [7.061, 9.716, 12.62], [4.378, 4.47, 23.385], [7.878, 9.722, 23.403], [6.127, 1.805, 22.288], [7.878, 0.69, 22.011], [2.553, 7.246, 20.156], [6.193, 6.1, 16.283], [6.129, 8.428, 23.772], [4.379, 3.217, 21.8], [7.881, 8.472, 21.818], [9.188, 6.636, 15.957], [6.123, 4.544, 20.017], [6.125, 5.617, 23.817], [6.124, 0.371, 23.824], [4.398, 4.604, 18.162], [7.996, 1.914, 18.193], [2.73, 5.873, 18.227], [4.349, 8.571, 19.727], [2.509, 0.967, 18.251], [1.238, 8.638, 15.149], [4.378, 0.689, 22.003], [9.347, 5.012, 17.046], [0.796, 3.464, 19.694], [4.377, 9.724, 23.4], [0.877, 0.691, 22.004], [0.877, 4.471, 23.39], [7.835, 3.407, 19.642], [4.38, 8.469, 21.816], [6.347, 0.673, 17.98], [7.876, 4.469, 23.388], [2.7, 9.78, 19.575], [2.627, 0.374, 23.821], [6.197, 2.046, 20.12], [6.12, 7.282, 20.203], [7.567, 4.604, 17.957], [2.629, 7.06, 22.297], [9.624, 3.178, 23.763], [9.572, 2.09, 20.224], [4.356, 7.222, 18.226], [4.481, 3.207, 19.666], [0.868, 8.545, 19.71], [9.63, 8.43, 23.773], [7.937, 8.558, 19.657], [0.712, 2.017, 18.285], [0.79, 5.375, 14.187], [7.878, 5.945, 22.005], [9.627, 1.808, 22.292], [6.087, 2.192, 16.094], [9.629, 7.061, 22.298], [2.629, 5.618, 23.818], [5.899, 10.003, 16.455], [8.175, 9.848, 17.947], [9.687, 7.382, 20.102], [2.648, 2.074, 20.083], [2.629, 3.178, 23.756], [0.873, 3.218, 21.806], [9.629, 0.373, 23.825], [2.628, 1.807, 22.286], [7.877, 3.218, 21.803], [1.024, 4.789, 17.319], [9.627, 5.618, 23.818], [0.879, 5.942, 22.004], [6.001, 9.732, 19.419], [0.878, 8.468, 21.816], [9.612, 0.734, 18.627], [0.878, 9.725, 23.399], [6.128, 7.06, 22.296], [6.126, 3.176, 23.757], [6.061, 5.909, 18.489], [3.358, 5.536, 15.856], [1.277, 5.236, 11.572], [4.379, 5.943, 21.999], [2.628, 8.43, 23.77], [7.355, 8.232, 16.206], [0.681, 9.988, 17.869], [8.66, 8.938, 14.435], [9.664, 4.48, 19.21], [10.362, 7.544, 14.03], [8.886, 3.482, 15.787], [1.994, 3.828, 15.511], [4.248, 0.862, 15.418], [1.665, 8.951, 16.741], [7.527, 2.534, 15.164], [4.912, 5.884, 15.15], [1.491, 7.581, 17.855], [2.71, 2.077, 16.546], [9.372, 0.386, 12.517], [7.571, 7.312, 18.156], [7.07, 3.197, 13.581], [5.088, 7.59, 14.577], [3.8, 7.001, 11.31], [5.086, 4.906, 13.638], [2.439, 4.606, 19.729], [4.499, 1.537, 18.317], [3.102, 9.942, 16.837]]}, "structure_after_r2SCAN": {"cell_angstrom": [10.5, 10.5, 29.0], "elements": "Si O O O O O Si Si Si O O Si O O O O Si O Si O O Si Si O O O Si O O Si O O Si Si O Si O Si O O Si Si Si O O O O O Si O O O O O O O O O Si O O O Si O Si O Si O O O Si O Hf Hf Hf O O O O O O O O O O O O Hf Hf Hf O O Hf Hf Hf O Hf Hf O Hf Hf O O O O O Hf O O O Hf Hf O Hf O O O Hf O Hf O O O O O O O O Hf O O O O O O Hf Hf Hf O Hf O O O O Gd O O O Gd O Gd Gd Ge Ge Ge O O O O O O Ge O O O O", "tags": "1110001011101001010110000001010001111000110010010101001010110110100101012222112221122111111211222121212111221111211122122111122222122121222111221111111111111111111111", "positions_angstrom": [[0.365, 4.625, 12.731], [8.909, 5.351, 9.836], [4.792, 0.65, 10.098], [1.648, 9.165, 5.553], [3.771, 7.743, 5.175], [7.476, 1.032, 5.816], [1.993, 2.093, 12.488], [8.667, 5.42, 8.229], [8.301, 5.758, 11.276], [1.544, 0.603, 12.138], [5.395, 3.022, 11.453], [5.131, 8.196, 5.962], [0.31, 8.686, 11.943], [7.151, 5.95, 8.11], [3.136, 3.356, 7.119], [7.972, 7.358, 11.458], [9.757, 3.975, 6.207], [6.904, 5.049, 11.607], [4.71, 3.02, 7.091], [4.252, 9.912, 13.522], [1.979, 4.436, 9.176], [0.182, 9.459, 6.169], [2.316, 7.725, 5.872], [6.136, 0.165, 7.839], [9.752, 8.157, 5.832], [8.655, 4.036, 7.396], [6.038, 0.501, 6.279], [3.08, 7.495, 12.683], [9.465, 2.635, 5.402], [2.457, 4.387, 10.702], [4.958, 1.707, 6.153], [1.26, 6.576, 5.452], [10.224, 6.617, 6.017], [4.296, 8.372, 13.394], [2.977, 2.276, 13.733], [5.511, 2.157, 10.101], [9.829, 9.547, 19.664], [5.891, 5.716, 7.121], [1.317, 1.88, 8.42], [0.708, 3.971, 6.924], [6.208, 0.091, 9.429], [6.1, 4.004, 12.568], [0.189, 0.71, 8.579], [9.818, 6.382, 7.588], [5.376, 7.861, 11.966], [0.458, 9.828, 7.745], [9.933, 0.17, 5.453], [7.013, 1.454, 9.93], [9.016, 1.282, 6.17], [2.595, 2.856, 11.158], [6.062, 6.858, 5.947], [-0.009, 0.268, 10.095], [9.345, 1.273, 7.79], [4.539, 5.926, 8.012], [3.574, 7.765, 9.815], [2.402, 7.455, 7.482], [9.414, 5.329, 12.392], [9.585, 5.311, 5.279], [0.238, 10.241, 11.635], [3.849, 5.238, 10.892], [4.741, 8.423, 7.533], [8.164, 0.926, 14.585], [8.403, 10.266, 13.507], [5.104, 2.772, 8.635], [6.871, 8.55, 11.499], [5.697, 9.625, 5.456], [1.774, 3.389, 7.989], [0.617, 3.015, 12.879], [5.662, 4.224, 6.521], [6.692, 9.16, 10.012], [3.788, 7.325, 8.289], [7.121, 9.701, 12.584], [4.49, 4.147, 22.981], [7.99, 9.399, 22.999], [6.239, 1.482, 21.884], [7.99, 0.367, 21.607], [2.662, 6.913, 19.764], [6.25, 5.853, 16.006], [6.241, 8.105, 23.368], [4.491, 2.894, 21.396], [7.993, 8.149, 21.414], [9.275, 6.552, 15.666], [6.209, 4.215, 19.679], [6.237, 5.294, 23.414], [6.236, 0.048, 23.42], [4.507, 4.353, 17.836], [8.141, 1.619, 17.811], [2.837, 5.622, 17.956], [4.461, 8.301, 19.352], [2.582, 0.696, 17.955], [1.493, 8.474, 14.804], [4.49, 0.366, 21.599], [9.355, 5.039, 16.927], [0.861, 3.23, 19.296], [4.489, 9.401, 22.996], [0.989, 0.368, 21.6], [0.989, 4.148, 22.986], [7.928, 3.091, 19.287], [4.492, 8.146, 21.413], [6.452, 0.446, 17.717], [7.988, 4.146, 22.985], [2.789, 9.463, 19.247], [2.74, 0.051, 23.417], [6.307, 1.715, 19.712], [6.241, 6.982, 19.81], [7.621, 4.282, 17.628], [2.741, 6.737, 21.893], [9.736, 2.855, 23.36], [9.676, 1.776, 19.838], [4.479, 6.954, 17.874], [4.546, 2.937, 19.29], [0.981, 8.268, 19.342], [9.743, 8.107, 23.37], [8.083, 8.222, 19.297], [0.775, 1.752, 17.93], [0.828, 5.295, 14.095], [7.99, 5.622, 21.601], [9.739, 1.485, 21.888], [6.199, 2.142, 15.945], [9.741, 6.738, 21.894], [2.741, 5.295, 23.414], [6.03, 9.885, 16.131], [8.252, 9.524, 17.649], [9.828, 7.068, 19.709], [2.737, 1.757, 19.726], [2.741, 2.855, 23.352], [0.985, 2.895, 21.402], [9.741, 0.05, 23.421], [2.74, 1.484, 21.883], [7.989, 2.895, 21.399], [1.01, 4.583, 17.242], [9.739, 5.295, 23.414], [0.991, 5.62, 21.6], [6.102, 9.416, 19.054], [0.99, 8.145, 21.412], [9.72, 0.437, 18.269], [0.99, 9.402, 22.995], [6.24, 6.737, 21.893], [6.238, 2.853, 23.353], [6.156, 5.598, 18.181], [3.294, 5.307, 15.717], [1.318, 5.165, 11.528], [4.491, 5.62, 21.596], [2.74, 8.107, 23.366], [7.406, 8.044, 15.953], [0.804, 9.73, 17.514], [8.772, 8.913, 14.327], [9.672, 4.239, 19.027], [10.432, 7.457, 13.811], [9.08, 3.499, 15.592], [1.832, 3.574, 15.343], [4.389, 0.838, 15.209], [1.862, 8.72, 16.424], [7.66, 2.55, 15.079], [4.838, 5.738, 15.019], [1.61, 7.324, 17.494], [2.739, 1.868, 16.316], [9.466, 0.346, 12.458], [7.839, 6.869, 17.846], [7.131, 3.228, 13.509], [4.942, 7.493, 14.577], [3.891, 6.92, 11.267], [5.023, 4.852, 13.472], [2.598, 4.24, 19.389], [4.577, 1.263, 17.956], [3.284, 9.721, 16.579]]}, "run_times": ["melt and quench of 2 cells with the learned potential PET-MAD, 64 runs (166 atoms): 2,104 to 4,694 s each on 4 vCPUs (AMD EPYC, Intel Xeon).", "r²SCAN relaxation in VASP, 128 runs (166 atoms): 551 to 18,823 s each on 16 vCPUs (AMD EPYC, Intel Xeon).", "HSE06 single point in VASP, 4 runs (166 atoms): 1,430 to 2,333 s each on 16 vCPUs (AMD EPYC, Intel Xeon)."]}